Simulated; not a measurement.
{"material": "monolayer MoSe₂ on Ga(010)", "family": "contacts to monolayer semiconductors", "design": {"channel": "MoSe2", "contact": "Ga", "face": null}, "system": "monolayer MoSe₂ on Ga(010)", "channel": "MoSe₂", "contact": "Ga", "contact_structure": "α-gallium", "contact_face": "(010)", "method": "One unstrained sheet on a slab of the contact, relaxed in r²SCAN+rVV10 by our DFT code, with 0.1 eV of Gaussian smearing, from a structure that the learned potential PET-MAD had chosen and relaxed. The free sheet's HSE06 band edges, with spin–orbit shifts from r²SCAN in VASP, are placed by the electrostatic potential at the sheet's innermost atoms. The values are the cells' weighted mean.", "check_against_measurements": {"summary": "Against published spectra of 18 monolayers on clean conductors (such as those of Bruix et al.), hole barriers were 0.20 eV off (root mean square, and 0.64 at worst), and the change from one channel to another 0.13 eV off, while three monolayer transistors' electron barriers (Xing et al. and Liu et al.) were 0.16 to 0.63 eV under the calculated ones. The change from one contact to another is much less sure: in those spectra it was 0.23 eV off, no better than predicting no change (0.20), and in devices, mostly of thicker flakes that were calculated as one sheet, it was 0.34 eV off against 0.42, a gain that rests on one laboratory's series, with only 5 of 14 large calculated changes measured at half their size or more. One more measured contact gave no result, as its relaxation didn't settle. A later comparison, with one spectrum each of MoSSe, WSSe, PtTe₂, phosphorene, arsenene and PbI₂ (such as that of Sakano et al.), was worse: their hole barriers were 0.38 eV off (0.73 for phosphorene), and a change of channel 0.41 eV, against 0.73 for predicting none. Beyond those, only the dichalcogenides of Mo and W, PtSe₂, InSe and GaSe were compared. The other properties, the metallic compounds and most of the other contacts weren't.", "properties": {"electron barrier": {"bar": "missed, with an error of 0.23 eV in a change of contact in spectra, against 0.20 for predicting no change, though it met the bar in devices and, over all the spectra, for a change of channel", "least_change_taken_as_resolved": "0.45 eV"}, "hole barrier": {"bar": "missed, with an error of 0.23 eV in a change of contact in spectra, against 0.20 for predicting no change, though it met the bar in devices and, over all the spectra, for a change of channel", "least_change_taken_as_resolved": "0.45 eV"}}, "failed": {"a barrier's change between two contacts, against spectra": "an error in a change of 0.23 eV, against a bar of 0.40 and 0.20 for predicting no change, though it beat that against devices"}}, "limits": "This is an ideal, clean and static contact to an undoped sheet, unlike a metal that is evaporated straight onto one. The free sheet's edges are moved rigidly, which leaves out the contact's screening of the gap and the mixing of their states. Barriers read from transistors can be far lower. Only pure Fe, Co and Ni have spin, and no charge density wave is looked for, though a contact's free top layer can relax into one. The sheet can shift one thin slab's work function by up to about 0.3 eV.", "definitions": "The electron barrier is the sheet's conduction edge less the Fermi level, and the hole barrier the Fermi level less its valence edge. The spacing is between the two facing planes of atoms. The work of separation parts the two without letting either relax.", "free_sheet": {"structure": "2H", "lattice_A": [3.304, 3.304], "ionisation_energy_eV": 5.622, "electron_affinity_eV": 3.817}, "values": {"electron_barrier_eV": 0.674, "hole_barrier_eV": 1.131, "work_function_of_slab_underside_eV": 4.754, "vacuum_level_change_on_adding_sheet_eV": -0.267, "rigid_work_of_separation_J_per_m2": 0.546, "spacing_between_outer_planes_A": 2.706}, "cells": [{"contact_thickness": "6 planes", "contact_strains": [0.0266, -0.0143], "area_A2": 141.78, "weight": 0.5, "values": {"electron_barrier_eV": 0.667, "hole_barrier_eV": 1.138, "work_function_of_slab_underside_eV": 4.713, "vacuum_level_change_on_adding_sheet_eV": -0.233, "rigid_work_of_separation_J_per_m2": 0.549, "spacing_between_outer_planes_A": 2.718}, "largest_force_eV_per_A": 0.035, "structure_from_learned_potential": {"cell_A": [[-4.955, -8.583, 0.0], [11.563, -8.583, 0.0], [0.0, 0.0, 29.578]], "symbols": ["Mo", "Se", "Se", "Mo", "Se", "Se", "Mo", "Se", "Se", "Mo", "Se", "Se", "Mo", "Se", "Se", "Mo", "Se", "Se", "Mo", "Se", "Se", "Mo", "Se", "Se", "Mo", "Se", "Se", "Mo", "Se", "Se", "Mo", "Se", "Se", "Mo", "Se", "Se", "Mo", "Se", "Se", "Mo", "Se", "Se", "Mo", "Se", "Se", "Ga", "Ga", "Ga", "Ga", "Ga", "Ga", "Ga", "Ga", "Ga", "Ga", "Ga", "Ga", "Ga", "Ga", "Ga", "Ga", "Ga", "Ga", "Ga", "Ga", "Ga", "Ga", "Ga", "Ga", "Ga", "Ga", "Ga", "Ga", "Ga", "Ga", "Ga", "Ga", "Ga", "Ga", "Ga", "Ga", "Ga", "Ga", "Ga", "Ga", "Ga", "Ga", "Ga", "Ga", "Ga", "Ga", "Ga", "Ga", "Ga", "Ga", "Ga", "Ga", "Ga", "Ga", "Ga", "Ga", "Ga", "Ga", "Ga", "Ga", "Ga", "Ga", "Ga", "Ga", "Ga", "Ga", "Ga", "Ga", "Ga", "Ga", "Ga", "Ga", "Ga", "Ga", "Ga", "Ga", "Ga", "Ga", "Ga", "Ga", "Ga", "Ga", "Ga", "Ga"], "positions_A": [[1.226, -12.964, 20.914], [1.226, -11.047, 22.564], [1.237, -11.055, 19.274], [-0.424, -10.094, 20.893], [-0.427, -8.187, 22.557], [-0.406, -8.191, 19.246], [-2.064, -7.23, 20.884], [-2.083, -5.323, 22.541], [-2.064, -5.332, 19.227], [6.182, -15.818, 20.88], [6.189, -13.909, 22.538], [6.178, -13.907, 19.236], [4.527, -12.952, 20.889], [4.538, -11.053, 22.558], [4.523, -11.039, 19.236], [2.886, -10.088, 20.909], [2.88, -8.187, 22.578], [2.886, -8.181, 19.264], [1.234, -7.236, 20.909], [1.222, -5.318, 22.559], [1.242, -5.328, 19.269], [-0.43, -4.37, 20.886], [-0.425, -2.462, 22.536], [-0.42, -2.474, 19.221], [7.835, -12.956, 20.87], [7.842, -11.053, 22.537], [7.831, -11.037, 19.233], [6.179, -10.099, 20.893], [6.193, -8.196, 22.564], [6.18, -8.179, 19.27], [4.53, -7.231, 20.919], [4.53, -5.323, 22.578], [4.537, -5.33, 19.259], [2.89, -4.366, 20.905], [2.874, -2.456, 22.552], [2.89, -2.473, 19.23], [1.231, -1.514, 20.874], [1.23, 0.397, 22.537], [1.234, 0.397, 19.245], [9.492, -10.092, 20.873], [9.497, -8.193, 22.545], [9.484, -8.179, 19.233], [7.84, -7.229, 20.9], [7.844, -5.326, 22.563], [7.824, -5.322, 19.247], [0.049, -0.036, 16.462], [2.705, -3.82, 15.622], [5.195, -7.377, 16.482], [7.803, -11.096, 16.058], [-1.125, -6.177, 16.209], [1.414, -9.761, 16.435], [4.102, -13.64, 15.506], [-2.109, -8.587, 16.289], [0.365, -12.305, 16.251], [7.972, -7.31, 16.348], [-1.052, -2.298, 15.707], [1.592, -6.116, 16.414], [4.04, -9.669, 15.921], [6.703, -13.5, 16.187], [5.512, -15.565, 14.656], [1.419, -1.718, 14.752], [4.003, -5.765, 14.655], [6.463, -9.059, 14.796], [9.066, -12.999, 14.741], [0.128, -7.942, 14.73], [2.594, -11.629, 14.777], [-3.471, -6.847, 14.806], [-0.785, -10.368, 14.777], [6.565, -5.595, 14.767], [9.05, -9.081, 14.665], [0.228, -4.333, 14.77], [2.674, -7.908, 14.674], [5.435, -11.532, 14.724], [-3.068, -7.357, 12.348], [-0.472, -11.036, 12.348], [7.079, -6.131, 12.348], [9.675, -9.809, 12.348], [0.708, -4.905, 12.348], [3.304, -8.583, 12.348], [5.899, -12.262, 12.348], [-0.324, -7.344, 12.348], [2.272, -11.023, 12.348], [4.868, -14.701, 12.348], [0.856, -1.213, 12.348], [3.452, -4.892, 12.348], [6.048, -8.57, 12.348], [8.643, -12.249, 12.348], [7.197, -14.101, 10.911], [-1.77, -9.196, 10.911], [0.826, -12.875, 10.911], [8.377, -7.97, 10.911], [-0.59, -3.065, 10.911], [2.006, -6.744, 10.911], [4.602, -10.422, 10.911], [-1.622, -5.505, 10.911], [0.974, -9.183, 10.911], [3.57, -12.862, 10.911], [6.166, -16.54, 10.911], [2.154, -3.052, 10.911], [4.75, -6.731, 10.911], [7.346, -10.41, 10.911], [-1.18, -6.131, 8.494], [1.416, -9.809, 8.494], [4.012, -13.488, 8.494], [-4.956, -8.583, 8.494], [2.596, -3.678, 8.494], [5.192, -7.357, 8.494], [7.787, -11.036, 8.494], [1.564, -6.118, 8.494], [4.16, -9.796, 8.494], [6.756, -13.475, 8.494], [-2.212, -8.57, 8.494], [0.384, -12.249, 8.494], [7.935, -7.344, 8.494], [-1.032, -2.439, 8.494], [9.085, -12.875, 7.0], [0.118, -7.97, 7.0], [2.714, -11.649, 7.0], [5.31, -15.327, 7.0], [1.298, -1.839, 7.0], [3.894, -5.518, 7.0], [6.489, -9.196, 7.0], [0.266, -4.279, 7.0], [2.862, -7.957, 7.0], [5.458, -11.636, 7.0], [-3.509, -6.731, 7.0], [-0.914, -10.41, 7.0], [6.638, -5.505, 7.0], [9.233, -9.183, 7.0]]}, "structure_after_dft": {"cell_A": [[-4.955, -8.583, 0.0], [11.563, -8.583, 0.0], [0.0, 0.0, 29.578]], "symbols": ["Mo", "Se", "Se", "Mo", "Se", "Se", "Mo", "Se", "Se", "Mo", "Se", "Se", "Mo", "Se", "Se", "Mo", "Se", "Se", "Mo", "Se", "Se", "Mo", "Se", "Se", "Mo", "Se", "Se", "Mo", "Se", "Se", "Mo", "Se", "Se", "Mo", "Se", "Se", "Mo", "Se", "Se", "Mo", "Se", "Se", "Mo", "Se", "Se", "Ga", "Ga", "Ga", "Ga", "Ga", "Ga", "Ga", "Ga", "Ga", "Ga", "Ga", "Ga", "Ga", "Ga", "Ga", "Ga", "Ga", "Ga", "Ga", "Ga", "Ga", "Ga", "Ga", "Ga", "Ga", "Ga", "Ga", "Ga", "Ga", "Ga", "Ga", "Ga", "Ga", "Ga", "Ga", "Ga", "Ga", "Ga", "Ga", "Ga", "Ga", "Ga", "Ga", "Ga", "Ga", "Ga", "Ga", "Ga", "Ga", "Ga", "Ga", "Ga", "Ga", "Ga", "Ga", "Ga", "Ga", "Ga", "Ga", "Ga", "Ga", "Ga", "Ga", "Ga", "Ga", "Ga", "Ga", "Ga", "Ga", "Ga", "Ga", "Ga", "Ga", "Ga", "Ga", "Ga", "Ga", "Ga", "Ga", "Ga", "Ga", "Ga", "Ga", "Ga"], "positions_A": [[1.307, -12.988, 20.708], [1.3, -11.067, 22.341], [1.322, -11.077, 19.024], [-0.343, -10.124, 20.655], [-0.361, -8.218, 22.319], [-0.317, -8.234, 18.982], [-1.982, -7.267, 20.63], [-1.996, -5.353, 22.273], [-1.981, -5.385, 18.932], [6.271, -15.842, 20.622], [6.286, -13.939, 22.283], [6.255, -13.921, 18.966], [4.61, -12.974, 20.664], [4.631, -11.079, 22.331], [4.591, -11.05, 18.986], [2.971, -10.115, 20.693], [2.958, -8.214, 22.362], [2.979, -8.21, 19.035], [1.313, -7.27, 20.684], [1.289, -5.34, 22.307], [1.34, -5.396, 18.999], [-0.349, -4.416, 20.61], [-0.347, -2.495, 22.252], [-0.352, -2.51, 18.933], [7.921, -12.985, 20.613], [7.939, -11.08, 22.27], [7.896, -11.058, 18.962], [6.258, -10.119, 20.653], [6.289, -8.225, 22.337], [6.256, -8.183, 19.024], [4.618, -7.253, 20.715], [4.601, -5.34, 22.358], [4.636, -5.362, 19.015], [2.967, -4.404, 20.66], [2.939, -2.486, 22.296], [2.98, -2.519, 18.96], [1.312, -1.55, 20.598], [1.31, 0.354, 22.266], [1.324, 0.36, 18.938], [9.574, -10.112, 20.597], [9.597, -8.227, 22.288], [9.559, -8.187, 18.942], [7.931, -7.253, 20.671], [7.939, -5.356, 22.339], [7.908, -5.334, 19.01], [0.004, 0.007, 16.301], [2.721, -3.697, 16.099], [5.176, -7.403, 16.363], [7.8, -11.169, 16.118], [-1.129, -6.178, 16.244], [1.472, -9.76, 16.41], [3.922, -13.575, 16.223], [-2.126, -8.55, 16.348], [0.39, -12.308, 16.423], [7.855, -7.392, 16.265], [-1.043, -2.351, 16.142], [1.552, -6.034, 16.228], [4.098, -9.769, 16.325], [6.626, -13.487, 16.192], [5.317, -15.4, 14.857], [1.425, -1.778, 14.912], [3.971, -5.63, 14.82], [6.46, -9.26, 14.898], [9.152, -12.992, 14.856], [0.231, -7.996, 14.836], [2.633, -11.656, 14.926], [-3.552, -6.765, 14.915], [-0.786, -10.368, 14.931], [6.567, -5.496, 14.867], [9.123, -9.143, 14.846], [0.254, -4.188, 14.884], [2.82, -7.924, 14.85], [5.29, -11.606, 14.865], [-3.068, -7.357, 12.485], [-0.472, -11.036, 12.485], [7.079, -6.131, 12.485], [9.675, -9.809, 12.485], [0.708, -4.905, 12.485], [3.304, -8.583, 12.485], [5.899, -12.262, 12.485], [-0.324, -7.344, 12.485], [2.272, -11.023, 12.485], [4.868, -14.701, 12.485], [0.856, -1.213, 12.485], [3.452, -4.892, 12.485], [6.048, -8.57, 12.485], [8.643, -12.249, 12.485], [7.197, -14.101, 11.061], [-1.77, -9.196, 11.061], [0.826, -12.875, 11.061], [8.377, -7.97, 11.061], [-0.59, -3.065, 11.061], [2.006, -6.744, 11.061], [4.602, -10.422, 11.061], [-1.622, -5.505, 11.061], [0.974, -9.183, 11.061], [3.57, -12.862, 11.061], [6.166, -16.54, 11.061], [2.154, -3.052, 11.061], [4.75, -6.731, 11.061], [7.346, -10.41, 11.061], [-1.18, -6.131, 8.638], [1.416, -9.809, 8.638], [4.012, -13.488, 8.638], [-4.956, -8.583, 8.638], [2.596, -3.678, 8.638], [5.192, -7.357, 8.638], [7.787, -11.036, 8.638], [1.564, -6.118, 8.638], [4.16, -9.796, 8.638], [6.756, -13.475, 8.638], [-2.212, -8.57, 8.638], [0.384, -12.249, 8.638], [7.935, -7.344, 8.638], [-1.032, -2.439, 8.638], [9.085, -12.875, 7.147], [0.118, -7.97, 7.147], [2.714, -11.649, 7.147], [5.31, -15.327, 7.147], [1.298, -1.839, 7.147], [3.894, -5.518, 7.147], [6.489, -9.196, 7.147], [0.266, -4.279, 7.147], [2.862, -7.957, 7.147], [5.458, -11.636, 7.147], [-3.509, -6.731, 7.147], [-0.914, -10.41, 7.147], [6.638, -5.505, 7.147], [9.233, -9.183, 7.147]]}}, {"contact_thickness": "8 planes", "contact_strains": [0.0266, -0.0143], "area_A2": 141.78, "weight": 0.5, "values": {"electron_barrier_eV": 0.682, "hole_barrier_eV": 1.123, "work_function_of_slab_underside_eV": 4.796, "vacuum_level_change_on_adding_sheet_eV": -0.3, "rigid_work_of_separation_J_per_m2": 0.544, "spacing_between_outer_planes_A": 2.693}, "largest_force_eV_per_A": 0.021, "structure_from_learned_potential": {"cell_A": [[-4.955, -8.583, 0.0], [11.563, -8.583, 0.0], [0.0, 0.0, 33.307]], "symbols": ["Mo", "Se", "Se", "Mo", "Se", "Se", "Mo", "Se", "Se", "Mo", "Se", "Se", "Mo", "Se", "Se", "Mo", "Se", "Se", "Mo", "Se", "Se", "Mo", "Se", "Se", "Mo", "Se", "Se", "Mo", "Se", "Se", "Mo", "Se", "Se", "Mo", "Se", "Se", "Mo", "Se", "Se", "Mo", "Se", "Se", "Mo", "Se", "Se", "Ga", "Ga", "Ga", "Ga", "Ga", "Ga", "Ga", "Ga", "Ga", "Ga", "Ga", "Ga", "Ga", "Ga", "Ga", "Ga", "Ga", "Ga", "Ga", "Ga", "Ga", "Ga", "Ga", "Ga", "Ga", "Ga", "Ga", "Ga", "Ga", "Ga", "Ga", "Ga", "Ga", "Ga", "Ga", "Ga", "Ga", "Ga", "Ga", "Ga", "Ga", "Ga", "Ga", "Ga", "Ga", "Ga", "Ga", "Ga", "Ga", "Ga", "Ga", "Ga", "Ga", "Ga", "Ga", "Ga", "Ga", "Ga", "Ga", "Ga", "Ga", "Ga", "Ga", "Ga", "Ga", "Ga", "Ga", "Ga", "Ga", "Ga", "Ga", "Ga", "Ga", "Ga", "Ga", "Ga", "Ga", "Ga", "Ga", "Ga", "Ga", "Ga", "Ga", "Ga", "Ga", "Ga", "Ga", "Ga", "Ga", "Ga", "Ga", "Ga", "Ga", "Ga", "Ga", "Ga", "Ga", "Ga", "Ga", "Ga", "Ga", "Ga", "Ga", "Ga", "Ga", "Ga", "Ga", "Ga", "Ga", "Ga", "Ga", "Ga"], "positions_A": [[5.944, -28.576, 24.59], [5.952, -26.68, 26.265], [5.933, -26.661, 22.952], [4.293, -25.713, 24.626], [4.299, -23.81, 26.289], [4.273, -23.805, 22.975], [2.632, -22.864, 24.643], [2.631, -20.946, 26.292], [2.645, -20.959, 23.002], [10.904, -31.435, 24.628], [10.884, -29.524, 26.272], [10.905, -29.544, 22.954], [9.242, -28.584, 24.591], [9.243, -26.674, 26.255], [9.249, -26.673, 22.962], [7.589, -25.72, 24.598], [7.6, -23.813, 26.258], [7.583, -23.809, 22.952], [5.936, -22.854, 24.612], [5.946, -20.957, 26.284], [5.928, -20.94, 22.96], [4.293, -19.99, 24.636], [4.286, -18.089, 26.306], [4.296, -18.083, 22.993], [12.546, -28.579, 24.616], [12.539, -26.672, 26.28], [12.565, -26.677, 22.968], [10.904, -25.715, 24.603], [10.886, -23.808, 26.258], [10.904, -23.82, 22.938], [9.243, -22.86, 24.587], [9.251, -20.957, 26.257], [9.234, -20.936, 22.956], [7.585, -19.999, 24.618], [7.603, -18.098, 26.292], [7.586, -18.078, 22.996], [5.939, -17.132, 24.649], [5.934, -15.223, 26.307], [5.946, -15.233, 22.987], [14.204, -25.723, 24.634], [14.188, -23.801, 26.28], [14.214, -23.818, 22.993], [12.537, -22.857, 24.602], [12.543, -20.949, 26.253], [12.547, -20.96, 22.938], [0.006, -0.029, 20.198], [2.609, -3.753, 19.87], [5.291, -7.43, 19.796], [7.788, -10.978, 20.2], [-1.123, -6.278, 19.293], [1.456, -9.832, 20.199], [4.107, -13.577, 19.581], [-2.181, -8.554, 20.092], [0.369, -12.13, 19.597], [7.965, -7.342, 20.154], [-1.149, -2.32, 19.677], [1.495, -6.149, 19.927], [4.278, -9.801, 20.058], [6.74, -13.527, 20.02], [5.373, -15.489, 18.452], [1.289, -1.739, 18.554], [3.886, -5.612, 18.511], [6.547, -9.256, 18.455], [8.949, -12.857, 18.545], [0.276, -8.206, 18.432], [2.825, -11.514, 18.537], [-3.609, -6.832, 18.529], [-1.072, -10.358, 18.451], [6.644, -5.5, 18.532], [9.088, -9.108, 18.444], [0.236, -4.191, 18.495], [2.872, -8.061, 18.568], [5.556, -11.629, 18.542], [-3.068, -7.357, 16.121], [-0.472, -11.036, 16.121], [7.079, -6.131, 16.121], [9.675, -9.809, 16.121], [0.708, -4.905, 16.121], [3.304, -8.583, 16.121], [5.899, -12.262, 16.121], [-0.324, -7.344, 16.121], [2.272, -11.023, 16.121], [4.868, -14.701, 16.121], [0.856, -1.213, 16.121], [3.452, -4.892, 16.121], [6.048, -8.57, 16.121], [8.643, -12.249, 16.121], [7.197, -14.101, 14.708], [-1.77, -9.196, 14.708], [0.826, -12.875, 14.708], [8.377, -7.97, 14.708], [-0.59, -3.065, 14.708], [2.006, -6.744, 14.708], [4.602, -10.422, 14.708], [-1.622, -5.505, 14.708], [0.974, -9.183, 14.708], [3.57, -12.862, 14.708], [6.166, -16.54, 14.708], [2.154, -3.052, 14.708], [4.75, -6.731, 14.708], [7.346, -10.41, 14.708], [-1.18, -6.131, 12.333], [1.416, -9.809, 12.333], [4.012, -13.488, 12.333], [-4.956, -8.583, 12.333], [2.596, -3.678, 12.333], [5.192, -7.357, 12.333], [7.787, -11.036, 12.333], [1.564, -6.118, 12.333], [4.16, -9.796, 12.333], [6.756, -13.475, 12.333], [-2.212, -8.57, 12.333], [0.384, -12.249, 12.333], [7.935, -7.344, 12.333], [-1.032, -2.439, 12.333], [9.085, -12.875, 10.907], [0.118, -7.97, 10.907], [2.714, -11.649, 10.907], [5.31, -15.327, 10.907], [1.298, -1.839, 10.907], [3.894, -5.518, 10.907], [6.489, -9.196, 10.907], [0.266, -4.279, 10.907], [2.862, -7.957, 10.907], [5.458, -11.636, 10.907], [-3.509, -6.731, 10.907], [-0.914, -10.41, 10.907], [6.638, -5.505, 10.907], [9.233, -9.183, 10.907], [0.708, -4.905, 8.495], [3.304, -8.583, 8.495], [5.899, -12.262, 8.495], [-3.068, -7.357, 8.495], [-0.472, -11.036, 8.495], [7.079, -6.131, 8.495], [9.675, -9.809, 8.495], [3.452, -4.892, 8.495], [6.048, -8.57, 8.495], [8.643, -12.249, 8.495], [-0.324, -7.344, 8.495], [2.272, -11.023, 8.495], [4.868, -14.701, 8.495], [0.856, -1.213, 8.495], [-0.59, -3.065, 7.0], [2.006, -6.744, 7.0], [4.602, -10.422, 7.0], [7.197, -14.101, 7.0], [-1.77, -9.196, 7.0], [0.826, -12.875, 7.0], [8.377, -7.97, 7.0], [2.154, -3.052, 7.0], [4.75, -6.731, 7.0], [7.346, -10.41, 7.0], [-1.622, -5.505, 7.0], [0.974, -9.183, 7.0], [3.57, -12.862, 7.0], [6.166, -16.54, 7.0]]}, "structure_after_dft": {"cell_A": [[-4.955, -8.583, 0.0], [11.563, -8.583, 0.0], [0.0, 0.0, 33.307]], "symbols": ["Mo", "Se", "Se", "Mo", "Se", "Se", "Mo", "Se", "Se", "Mo", "Se", "Se", "Mo", "Se", "Se", "Mo", "Se", "Se", "Mo", "Se", "Se", "Mo", "Se", "Se", "Mo", "Se", "Se", "Mo", "Se", "Se", "Mo", "Se", "Se", "Mo", "Se", "Se", "Mo", "Se", "Se", "Mo", "Se", "Se", "Mo", "Se", "Se", "Ga", "Ga", "Ga", "Ga", "Ga", "Ga", "Ga", "Ga", "Ga", "Ga", "Ga", "Ga", "Ga", "Ga", "Ga", "Ga", "Ga", "Ga", "Ga", "Ga", "Ga", "Ga", "Ga", "Ga", "Ga", "Ga", "Ga", "Ga", "Ga", "Ga", "Ga", "Ga", "Ga", "Ga", "Ga", "Ga", "Ga", "Ga", "Ga", "Ga", "Ga", "Ga", "Ga", "Ga", "Ga", "Ga", "Ga", "Ga", "Ga", "Ga", "Ga", "Ga", "Ga", "Ga", "Ga", "Ga", "Ga", "Ga", "Ga", "Ga", "Ga", "Ga", "Ga", "Ga", "Ga", "Ga", "Ga", "Ga", "Ga", "Ga", "Ga", "Ga", "Ga", "Ga", "Ga", "Ga", "Ga", "Ga", "Ga", "Ga", "Ga", "Ga", "Ga", "Ga", "Ga", "Ga", "Ga", "Ga", "Ga", "Ga", "Ga", "Ga", "Ga", "Ga", "Ga", "Ga", "Ga", "Ga", "Ga", "Ga", "Ga", "Ga", "Ga", "Ga", "Ga", "Ga", "Ga", "Ga", "Ga", "Ga", "Ga", "Ga"], "positions_A": [[6.138, -28.615, 24.313], [6.162, -26.736, 26.013], [6.12, -26.685, 22.664], [4.492, -25.76, 24.405], [4.499, -23.855, 26.059], [4.475, -23.842, 22.733], [2.826, -22.906, 24.419], [2.816, -20.984, 26.053], [2.848, -20.997, 22.736], [11.099, -31.493, 24.362], [11.066, -29.574, 25.997], [11.106, -29.602, 22.665], [9.437, -28.632, 24.305], [9.441, -26.733, 25.981], [9.447, -26.72, 22.653], [7.787, -25.762, 24.347], [7.812, -23.858, 26.003], [7.77, -23.842, 22.679], [6.134, -22.898, 24.386], [6.148, -21.002, 26.055], [6.114, -20.975, 22.707], [4.493, -20.035, 24.411], [4.473, -18.13, 26.077], [4.505, -18.132, 22.754], [12.742, -28.626, 24.358], [12.722, -26.723, 26.027], [12.766, -26.737, 22.685], [11.102, -25.77, 24.341], [11.093, -23.854, 25.978], [11.102, -23.889, 22.64], [9.44, -22.905, 24.324], [9.463, -21.006, 25.988], [9.408, -20.971, 22.681], [7.778, -20.042, 24.381], [7.802, -18.146, 26.065], [7.78, -18.109, 22.753], [6.138, -17.17, 24.435], [6.118, -15.254, 26.07], [6.163, -15.286, 22.716], [14.394, -25.773, 24.393], [14.374, -23.84, 26.009], [14.426, -23.902, 22.701], [12.738, -22.918, 24.311], [12.739, -21.002, 25.961], [12.727, -21.006, 22.638], [0.009, -0.038, 20.122], [2.627, -3.803, 19.85], [5.233, -7.44, 19.931], [7.862, -10.976, 20.165], [-1.26, -6.21, 19.958], [1.347, -9.778, 20.148], [4.148, -13.503, 19.712], [-2.264, -8.645, 20.118], [0.366, -12.134, 19.823], [7.914, -7.245, 19.919], [-1.063, -2.391, 20.08], [1.417, -6.13, 19.884], [4.26, -9.798, 20.134], [6.769, -13.529, 20.16], [5.423, -15.456, 18.553], [1.284, -1.871, 18.625], [3.926, -5.669, 18.602], [6.627, -9.234, 18.552], [9.018, -12.871, 18.665], [0.092, -8.06, 18.595], [2.827, -11.505, 18.669], [-3.542, -6.751, 18.626], [-1.045, -10.348, 18.554], [6.602, -5.39, 18.61], [9.211, -9.155, 18.594], [0.114, -4.213, 18.593], [2.783, -8.063, 18.662], [5.601, -11.57, 18.66], [-3.068, -7.357, 16.235], [-0.472, -11.036, 16.235], [7.079, -6.131, 16.235], [9.675, -9.809, 16.235], [0.708, -4.905, 16.235], [3.304, -8.583, 16.235], [5.899, -12.262, 16.235], [-0.324, -7.344, 16.235], [2.272, -11.023, 16.235], [4.868, -14.701, 16.235], [0.856, -1.213, 16.235], [3.452, -4.892, 16.235], [6.048, -8.57, 16.235], [8.643, -12.249, 16.235], [7.197, -14.101, 14.836], [-1.77, -9.196, 14.836], [0.826, -12.875, 14.836], [8.377, -7.97, 14.836], [-0.59, -3.065, 14.836], [2.006, -6.744, 14.836], [4.602, -10.422, 14.836], [-1.622, -5.505, 14.836], [0.974, -9.183, 14.836], [3.57, -12.862, 14.836], [6.166, -16.54, 14.836], [2.154, -3.052, 14.836], [4.75, -6.731, 14.836], [7.346, -10.41, 14.836], [-1.18, -6.131, 12.449], [1.416, -9.809, 12.449], [4.012, -13.488, 12.449], [-4.956, -8.583, 12.449], [2.596, -3.678, 12.449], [5.192, -7.357, 12.449], [7.787, -11.036, 12.449], [1.564, -6.118, 12.449], [4.16, -9.796, 12.449], [6.756, -13.475, 12.449], [-2.212, -8.57, 12.449], [0.384, -12.249, 12.449], [7.935, -7.344, 12.449], [-1.032, -2.439, 12.449], [9.085, -12.875, 11.024], [0.118, -7.97, 11.024], [2.714, -11.649, 11.024], [5.31, -15.327, 11.024], [1.298, -1.839, 11.024], [3.894, -5.518, 11.024], [6.489, -9.196, 11.024], [0.266, -4.279, 11.024], [2.862, -7.957, 11.024], [5.458, -11.636, 11.024], [-3.509, -6.731, 11.024], [-0.914, -10.41, 11.024], [6.638, -5.505, 11.024], [9.233, -9.183, 11.024], [0.708, -4.905, 8.607], [3.304, -8.583, 8.607], [5.899, -12.262, 8.607], [-3.068, -7.357, 8.607], [-0.472, -11.036, 8.607], [7.079, -6.131, 8.607], [9.675, -9.809, 8.607], [3.452, -4.892, 8.607], [6.048, -8.57, 8.607], [8.643, -12.249, 8.607], [-0.324, -7.344, 8.607], [2.272, -11.023, 8.607], [4.868, -14.701, 8.607], [0.856, -1.213, 8.607], [-0.59, -3.065, 7.091], [2.006, -6.744, 7.091], [4.602, -10.422, 7.091], [7.197, -14.101, 7.091], [-1.77, -9.196, 7.091], [0.826, -12.875, 7.091], [8.377, -7.97, 7.091], [2.154, -3.052, 7.091], [4.75, -6.731, 7.091], [7.346, -10.41, 7.091], [-1.622, -5.505, 7.091], [0.974, -9.183, 7.091], [3.57, -12.862, 7.091], [6.166, -16.54, 7.091]]}}], "run_times": ["starting structure from the learned potential PET-MAD, 2 runs (129 to 157 atoms): 108 to 112 s each on 16 vCPUs (AMD EPYC, Intel Xeon).", "r²SCAN+rVV10 relaxation in our DFT code, 2 runs (129 to 157 atoms): 1,157 to 3,621 s each on 60 vCPUs (AMD EPYC).", "r²SCAN+rVV10 single point in our DFT code, 2 runs (129 to 157 atoms): 290 to 409 s each on 60 vCPUs (AMD EPYC).", "r²SCAN+rVV10 single points on the whole and its two parts in our DFT code, 2 runs (129 to 157 atoms): 216 to 507 s each on 60 vCPUs (AMD EPYC)."]}